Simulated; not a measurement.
{"material": "6 layers of WS₂, stacked as AbA BcB AbA BcB AbA BcB", "series": ["6 layers of WS₂: the stacking changes", "WS₂ in alternating (ABA) stacking: the number of layers changes"], "method": "Plane-wave PAW DFT in VASP, with static nuclei and a dipole correction, for a free-standing stack. It's relaxed in r²SCAN+rVV10 at 380 eV and 12×12 k-points, and again in each of rev-vdW-DF2, optB86b-vdW and LDA, on that method's own lattice. The lattice is the lone layer's. HSE06-D3(BJ) gives single points on the r²SCAN+rVV10 structures, at 350 eV and 6×6 k-points. Levels are generalised Kohn–Sham ones, on the mesh and the lines of symmetry, or for HSE06 on its mesh and at the main method's edges and valleys. Spin–orbit coupling is left out unless it's named, and starts with spin were tried in r²SCAN+rVV10. Each layer's type of structure is assumed, and it may never have been made in that form. The stacking is chosen, and keeps its threefold symmetry. It needn't be the lowest. The FFT grids are set by hand, so that compared runs share them, and VASP warns wherever one is under its accurate size.", "definitions": "A stacking's letters are its planes' sites from the bottom, with capitals for the anions and a space between layers. Two layers are parallel if the sites run the same way from the first plane of each to its second. The binding energy is against the layers alone on the same lattice, per area of one interface, and a spacing is between the facing planes of atoms. The potential's step is the electrostatic potential in the vacuum above less that below, and so is positive where the dipole points up. An electron's vacuum level is that much higher below than above. The polarisation is the dipole per area, which is ε₀ times the step. The moved electrons are those that cross the middle of a gap as the layers are put together.", "known_errors": ["Against measurements, r²SCAN+rVV10's mean absolute error, as a share of their mean, is 16% for the steps of BN's and four dichalcogenides' parallel stacks of 2 to 6 layers (chiefly Wang et al., arXiv:2108.07659, and Cao et al., arXiv:2407.20303; 14 values, mostly too low; 18% in changes between like cases, with 13 of 16 the right way; mark met); 0.3% for hexagonal layers' lattice constants, against their bulk crystals' (11 values, mostly too high; 2.2% in changes between like cases, with 53 of 53 the right way; mark met); 1.6% for the distances between layers' middles, against their bulk crystals' (13 values, mostly too high; 3.4% in changes between like cases, with 67 of 67 the right way; mark met). The marks are our own, and were set beforehand.", "r²SCAN+rVV10's steps are 10% off measured ones in bilayers and 20% in thicker stacks, for BN and dichalcogenides. It puts MoS₂'s above those of WS₂, MoSe₂ and WSe₂, where the one study of all four puts it lowest.", "The LDA has no long-range dispersion. Its binding energies in an early sample of bilayers differ from r²SCAN+rVV10's by 34% (144 cases, mostly below, and 50% at worst).", "Band edges and gaps weren't checked against measurements. These methods' gaps, HSE06's included, are usually under a free layer's quasiparticle gap."], "layers": [{"layer": "WS₂", "structure": "trigonal prismatic (H)", "r²SCAN+rVV10": {"own_lattice_constant_A": 3.173, "strain_percent": 0.0, "size_of_its_own_step_V": 0.0}}], "each_layer_against_the_one_below": ["parallel", "parallel", "parallel", "parallel", "parallel"], "lattice_constant_A": {"r²SCAN+rVV10": 3.173, "rev-vdW-DF2": 3.17, "optB86b-vdW": 3.168, "LDA": 3.131}, "binding_energy_meV_per_A2": {"r²SCAN+rVV10": 22.39, "LDA": 12.09}, "spacings_from_the_bottom_A": {"r²SCAN+rVV10": [3.132, 3.12, 3.119, 3.12, 3.132], "rev-vdW-DF2": [3.051, 3.051, 3.051, 3.051, 3.052], "optB86b-vdW": [3.067, 3.066, 3.065, 3.065, 3.068], "LDA": [2.934, 2.943, 2.944, 2.943, 2.936]}, "potential's_step_mV": {"r²SCAN+rVV10": -52.6, "rev-vdW-DF2": -61.0, "optB86b-vdW": -57.4, "LDA": -81.1, "HSE06-D3(BJ)": -47.0}, "methods_agree_on_its_sign": "yes", "polarisation_pC_per_m": {"r²SCAN+rVV10": -0.466, "rev-vdW-DF2": -0.54, "optB86b-vdW": -0.508, "LDA": -0.718, "HSE06-D3(BJ)": -0.416}, "rise_of_the_mean_potential_at_the_atoms_from_each_layer_to_the_next_mV": {"r²SCAN+rVV10": [-45.7, 54.6, -54.5, 54.0, -60.3], "rev-vdW-DF2": [-51.4, 59.9, -59.8, 59.7, -68.4], "rev-vdW-DF2 with spin–orbit coupling": [-50.7, 59.2, -59.2, 59.1, -67.9], "optB86b-vdW": [-48.8, 56.5, -56.4, 56.3, -64.0], "LDA": [-66.0, 76.7, -76.7, 77.1, -90.7], "HSE06": [-41.0, 48.9, -48.8, 48.4, -54.0]}, "electrons_moved_up_across_each_gap_1e12_per_cm2": {"r²SCAN+rVV10": [1.65, -1.73, 1.74, -1.73, 1.72]}, "gap_eV": {"r²SCAN+rVV10": 1.231, "rev-vdW-DF2": 1.058, "rev-vdW-DF2 with spin–orbit coupling": 0.93, "optB86b-vdW": 1.087, "LDA": 0.934, "HSE06": 1.677}, "valence_and_conduction_edges_against_the_vacuum_above_eV": {"r²SCAN+rVV10": [-5.329, -4.098], "rev-vdW-DF2": [-5.372, -4.314], "rev-vdW-DF2 with spin–orbit coupling": [-5.367, -4.437], "optB86b-vdW": [-5.339, -4.252], "LDA": [-5.299, -4.365], "HSE06": [-5.528, -3.851]}, "their_places": {"r²SCAN+rVV10": ["Γ, with 4%, 18%, 28%, 31%, 16% and 3% on the layers from the bottom", "0.53 of the way from Γ to K, with 6%, 15%, 30%, 23%, 20% and 6% on the layers from the bottom"], "rev-vdW-DF2 with spin–orbit coupling": ["Γ, with 4%, 18%, 28%, 31%, 16% and 3% on the layers from the bottom", "0.53 of the way from Γ to K, with 6%, 14%, 30%, 22%, 21% and 6% on the layers from the bottom"], "HSE06": ["Γ, with 4%, 18%, 29%, 31%, 16% and 3% on the layers from the bottom", "K, with 0%, 0%, 50%, 0%, 50% and 0% on the layers from the bottom"]}, "r²SCAN+rVV10_structure": {"cell_A": [[2.7482, -1.5867, 0.0], [2.7482, 1.5867, 0.0], [0.0, 0.0, 49.0]], "fractional_positions": {"S": "0.0000 0.0000 0.1490; 0.0000 0.0000 0.2128; 0.3333 0.3333 0.2768; 0.3333 0.3333 0.3406; 0.0000 0.0000 0.4043; 0.0000 0.0000 0.4682; 0.3333 0.3333 0.5318; 0.3333 0.3333 0.5957; 0.0000 0.0000 0.6594; 0.0000 0.0000 0.7232; 0.3333 0.3333 0.7872; 0.3333 0.3333 0.8510", "W": "0.3333 0.3333 0.1809; 0.6667 0.6667 0.3087; 0.3333 0.3333 0.4362; 0.6667 0.6667 0.5638; 0.3333 0.3333 0.6913; 0.6667 0.6667 0.8191"}}, "run_times": ["r²SCAN+rVV10 relaxation in VASP, 3 runs (3 atoms): 62 to 104 s each on 8 vCPUs (AMD EPYC).", "r²SCAN+rVV10 relaxation in VASP (18 atoms): 1,219 s on 16 vCPUs (AMD EPYC).", "r²SCAN+rVV10 single point and bands in VASP (18 atoms): 497 s on 32 vCPUs (AMD EPYC).", "rev-vdW-DF2 relaxation in VASP, 2 runs (3 atoms): 58 to 80 s each on 8 vCPUs (AMD EPYC).", "rev-vdW-DF2 relaxation in VASP (18 atoms): 299 s on 16 vCPUs (AMD EPYC).", "rev-vdW-DF2 single point and bands in VASP (18 atoms): 339 s on 32 vCPUs (AMD EPYC).", "rev-vdW-DF2 single point and bands with spin–orbit coupling in VASP (18 atoms): 1,338 s on 32 vCPUs (AMD EPYC).", "optB86b-vdW relaxation in VASP, 2 runs (3 atoms): 81 to 82 s each on 8 vCPUs (AMD EPYC).", "optB86b-vdW relaxation in VASP (18 atoms): 827 s on 16 vCPUs (AMD EPYC).", "optB86b-vdW single point and bands in VASP (18 atoms): 269 s on 32 vCPUs (AMD EPYC).", "LDA relaxation in VASP, 2 runs (3 atoms): 35 to 49 s each on 8 vCPUs (AMD EPYC).", "LDA relaxation in VASP (18 atoms): 818 s on 16 vCPUs (AMD EPYC).", "LDA single point and bands in VASP (18 atoms): 233 s on 32 vCPUs (AMD EPYC).", "r²SCAN+rVV10 single points with spin in VASP (18 atoms): 1,826 s on 16 vCPUs (Intel Xeon).", "r²SCAN+rVV10 single points of the layers, together and alone, in VASP (18 atoms): 765 s on 16 vCPUs (Intel Xeon).", "HSE06-D3(BJ) single point in VASP (18 atoms): 4,856 s on 32 vCPUs (AMD EPYC)."]}